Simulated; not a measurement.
{"subject": "Segregation of Al in place of Ti to the coincidence interface of C54 TiSi2(001) with N-terminated wurtzite AlN(000-1)", "series": ["Guests in place of Ti at the coincidence interface of C54 TiSi2(001) with N-terminated wurtzite AlN(000-1), in which the guest changes", "Al in place of Ti at the interfaces of TiSi2 (C54), in which the other material or the faces that meet changes"], "method": "Plane-wave PAW r²SCAN, at a cutoff of 510 eV, with no spin–orbit coupling, zero-point energy or entropy. The periodic cell has 153 sites and one guest for every 0.79 nm² of the interface, 9.5 Å from its images. Its size is fixed, and its second interface, whose atoms are held, is 15.0 Å away across the TiSi2. The learned potential PET-MAD proposed forms at the interface from 37 starts. r²SCAN relaxed 6 of those forms, mostly the likeliest to be lowest. The perfect crystal, in a cell of 96 sites, was searched likewise. Throughout, the perfect crystal included, the guest replaces one Ti atom. It may prefer another sort of site, which isn't compared here. A guest beside a vacancy wasn't tried, and a large one may lie lower there. Nor was it tried on the sites of the AlN or inside that, where it may lie lower. Relaxations ran to 0.015 eV/Å, looser than the program's default, on 6 k-points with a Gaussian smearing of 0.25 eV. Each energy is a single point on 28 k-points, at a smearing of 0.15 eV, with a search for lower electronic states, extrapolated to no smearing. In those the program solves a few k-points and interpolates to the rest, which isn't its default, and the search's trials take a coarser mesh. The other cells' meshes are about as dense. The other methods are such single points on r²SCAN's lowest structures, scaled to their own volume of TiSi2: PBEsol (480 eV, lengths × 0.996) and RPBE (480 eV, lengths × 1.0114). Neighbours are an element's atoms up to 1.25 times as far as its nearest. A segregation energy is a form's energy less that of the guest's lowest form in the perfect crystal, so a negative one means that the interface binds it. Whether the guest would dissolve or precipitate isn't tested.", "known_errors": "In our tests on 6 cases at interfaces, twice the area moved the lowest segregation energy by 0.04 eV on average (8% of the mean size, and at most 0.11 eV), and the change in the work of separation by 0.07 eV on average (8% of the mean size, and at most 0.18 eV). Harder searches on other potentials found a form over 0.05 eV lower, in the bulk or at the interface, in none of 20 random cases, and on the faces in 4 of 20. None of those tests had a compound wire or SiO2. ", "lab_check": "Too few measurements could be compared to pass or fail our segregation energies at interfaces. Against the only one, a loosely measured enthalpy at Al's interface with Al₂O₃, r²SCAN bound the guest too weakly, by 57% of the measured size.", "clean_interface": {"method": "r²SCAN", "surface_cells_of_wire_and_partner": [4, 9], "angle_between_their_shortest_lattice_vectors_deg": 0.1, "wire_strain_percent": 0, "partner_principal_strains_percent": [2.5, 1.9], "wire_thickness_A": 15.0, "partner_thickness_A": 10.2, "wire_atoms_in_a_full_layer": 12, "wire_atoms_added_at_the_interface": -3, "wires_outer_layers": [{"atoms": 9, "spacing_from_the_partners_first_layer_A": 1.87}], "pairs_across_the_interface": {"Si-Al": {"shortest_A": 2.66, "within_2.78_A": {"pairs_per_nm2": 6.4, "mean_A": 2.73}}, "Si-N": {"shortest_A": 1.81, "within_2.18_A": {"pairs_per_nm2": 7.6, "mean_A": 1.86}}, "Ti-Al": {"shortest_A": 2.98, "within_3.37_A": {"pairs_per_nm2": 11.4, "mean_A": 3.1}}, "Ti-N": {"shortest_A": 2.06, "within_2.77_A": {"pairs_per_nm2": 3.8, "mean_A": 2.1}}}, "work_of_parting_one_layer_within_the_wire_J_m2": 2.98, "found_by": "learned potentials' searches over translations and the number of the wire's formula units, with the lowest forms relaxed in r²SCAN. The orientation and termination were chosen, and the interface was kept sharp.", "antisites": "Unlike atoms of the wire have changed places beside the clean interface, so some may lie on the other element's sites. Sites here are named by their atoms in the clean cell. So a guest or vacancy in such an atom's place is really on the other sublattice, and its binding includes that antisite's removal, while the other element in its place restores the crystal's order."}, "in_the_perfect_crystal": [{"form": "in place of Ti", "r²SCAN": {"site_without_the_guest": {"neighbours": "10 Si at a mean 2.67 Å and 4 Ti at a mean 3.19 Å", "Voronoi_volume_A3": 14.0}, "guest_to_neighbours_A": {"Si": [2.6, 2.6, 2.6, 2.6, 2.83, 2.83, 2.83, 2.83, 2.88, 2.89], "Ti": [3.18, 3.18, 3.18, 3.19]}, "guest_Voronoi_volume_A3": 15.1, "largest_move_of_the_host_A": 0.11, "guest_Bader_charge_e": 1.82}}], "at_the_interface": [{"form": "in place of Ti, 1.0 Å from the plane", "such_places_per_nm2": 1.27, "r²SCAN": {"site_without_the_guest": {"neighbours": "1 N at a mean 2.11 Å, 6 Si at a mean 2.66 Å and 3 Ti at a mean 3.11 Å", "Voronoi_volume_A3": 14.4}, "guest_to_neighbours_A": {"N": [1.93], "Si": [2.49, 2.56, 2.6, 2.83, 2.9]}, "guest_Voronoi_volume_A3": 14.7, "largest_move_of_the_host_A": 0.26, "guest_Bader_charge_e": 1.89, "segregation_energy_eV": -2.11}}, {"form": "in place of Ti, 1.0 Å from the plane", "such_places_per_nm2": 1.27, "r²SCAN": {"site_without_the_guest": {"neighbours": "1 N at a mean 2.12 Å, 6 Si at a mean 2.67 Å and 4 Ti at a mean 3.24 Å", "Voronoi_volume_A3": 14.7}, "guest_to_neighbours_A": {"N": [1.93], "Si": [2.49, 2.55, 2.62, 2.84, 2.91]}, "guest_Voronoi_volume_A3": 15.0, "largest_move_of_the_host_A": 0.23, "guest_Bader_charge_e": 1.9, "segregation_energy_eV": -2.07}}, {"form": "in place of Ti, 1.0 Å from the plane (the tightest site)", "such_places_per_nm2": 1.27, "r²SCAN": {"site_without_the_guest": {"neighbours": "1 N at a mean 2.06 Å and 6 Si at a mean 2.72 Å", "Voronoi_volume_A3": 14.4}, "guest_to_neighbours_A": {"N": [1.93], "Si": [2.59, 2.59, 2.64, 2.67, 3.12, 3.2]}, "guest_Voronoi_volume_A3": 14.7, "largest_move_of_the_host_A": 0.18, "guest_Bader_charge_e": 1.85, "segregation_energy_eV": -1.86}}, {"form": "in place of Ti, 3.0 Å from the plane (the roomiest site)", "such_places_per_nm2": 1.27, "r²SCAN": {"site_without_the_guest": {"neighbours": "9 Si at a mean 2.69 Å and 4 Ti at a mean 3.26 Å", "Voronoi_volume_A3": 14.9}, "guest_to_neighbours_A": {"Si": [2.47, 2.57, 2.6, 2.68, 2.72, 2.79, 2.8], "Ti": [2.92, 3.01, 3.44]}, "guest_Voronoi_volume_A3": 15.9, "largest_move_of_the_host_A": 0.33, "guest_Bader_charge_e": 1.67, "segregation_energy_eV": -1.02}}, {"form": "in place of Ti, 3.0 Å from the plane", "such_places_per_nm2": 1.27, "r²SCAN": {"site_without_the_guest": {"neighbours": "10 Si at a mean 2.72 Å and 3 Ti at a mean 3.10 Å", "Voronoi_volume_A3": 14.9}, "guest_to_neighbours_A": {"Si": [2.56, 2.67, 2.68, 2.75, 2.76, 2.79, 2.83, 2.83, 2.92, 3.07], "Ti": [2.79, 3.13, 3.18]}, "guest_Voronoi_volume_A3": 15.5, "largest_move_of_the_host_A": 0.29, "guest_Bader_charge_e": 1.4, "segregation_energy_eV": -1.0}}, {"form": "in place of Ti, 3.0 Å from the plane", "such_places_per_nm2": 1.27, "r²SCAN": {"site_without_the_guest": {"neighbours": "10 Si at a mean 2.71 Å and 3 Ti at a mean 3.10 Å", "Voronoi_volume_A3": 14.8}, "guest_to_neighbours_A": {"Si": [2.58, 2.68, 2.69, 2.73, 2.75, 2.79, 2.82, 2.85, 2.92, 3.04], "Ti": [2.79, 3.14, 3.2]}, "guest_Voronoi_volume_A3": 15.6, "largest_move_of_the_host_A": 0.21, "guest_Bader_charge_e": 1.42, "segregation_energy_eV": -0.94}}], "lowest_form": {"segregation_energy_eV": {"r²SCAN": -2.11, "PBEsol": -2.05, "RPBE": -1.99}, "agreement": "The methods agree on the sign. In r²SCAN, PBEsol and RPBE the interface binds the guest. They span 0.12 eV, or 6% of the largest."}, "structure": {"about": "The lowest form at the interface, relaxed in r²SCAN, in Å, from the guest outwards. The interface is normal to z.", "cell": [[9.515, 0.0, 0.0], [4.715, 8.265, 0.0], [1.303, 1.547, 25.13]], "atoms": "Al 0.00 0.00 0.00; N -0.16 -0.26 1.90; Si -0.96 -0.43 -2.26; Si 2.55 0.20 -0.13; Si -1.68 1.98 0.06; Si -2.82 -0.16 -0.02; Ti 1.36 -1.56 -2.02; Al -0.18 1.57 2.43; Si 1.32 1.21 -2.27; Ti 1.40 2.57 -0.13; Al 1.42 -1.16 2.35; Al -1.76 -1.14 2.41; Si 0.81 -3.11 0.00; N 2.97 -0.22 1.68; N 1.36 2.51 1.95; N -1.81 2.46 1.81; Ti -0.87 2.73 -2.11; Ti -1.93 -3.14 -0.13; N 1.38 -3.00 1.77; N -3.36 -0.22 1.75; Si -0.91 -3.01 -2.32; N -1.82 -2.94 1.96; Al 2.93 1.59 2.37; Si -3.48 1.22 -2.04; Ti -3.36 -1.62 -2.11; Si 3.80 -0.32 -2.09; Si 0.25 -0.93 -4.31; Al -3.42 1.59 2.38; Al -0.24 -3.86 2.41; N -0.22 1.59 4.31; N 1.41 -1.16 4.25; Si 0.20 1.87 -4.31; N -1.79 -1.12 4.30; Ti -2.18 0.47 -4.25; Al -0.19 -0.24 4.86; Ti 3.71 2.45 -2.14; Ti 2.61 0.46 -4.28; Si 4.34 3.06 0.13; Si -2.14 -2.28 -4.34; N 2.96 1.58 4.27; Si 2.63 -2.24 -4.26; N 4.54 2.54 1.86; Al -4.97 -1.17 2.23; Al 1.36 2.52 4.83; Si -4.49 -3.38 -0.14; Al -3.38 -3.92 2.34; N -3.40 1.60 4.26; Al 2.98 -0.24 4.84; Ti 0.30 -3.70 -4.32; Al -1.80 2.51 4.82; Si -2.22 3.18 -4.26; Si -3.19 -4.27 -2.21; Al 1.41 -2.98 4.81; Al -3.40 -0.24 4.82; Al -1.81 -2.98 4.79; Si 2.59 3.22 -4.32; N -5.00 -3.00 1.67; N 1.32 4.36 4.27; N -1.82 4.35 4.20; Si -4.56 -0.92 -4.29; Ti 0.21 0.48 -6.42; N -4.97 -1.15 4.17; Si -5.76 -2.85 -2.13; N -0.19 -0.23 6.77; Si 0.26 -2.29 -6.43; Si -2.20 -0.91 -6.43; Si 5.03 1.88 -4.30; Si 2.57 -0.93 -6.42; Si -2.14 1.87 -6.41; Al 4.52 2.52 4.82; Si 0.17 3.22 -6.43; Si 2.62 1.85 -6.44; Ti -4.54 -3.64 -4.28; N 1.37 2.52 6.75; N -1.80 2.52 6.71; N 2.96 -0.23 6.76; N 1.40 -2.97 6.70; Al -0.22 1.61 7.33; Al -4.96 -2.98 4.79; N -3.39 -0.24 6.71; N -1.79 -2.98 6.69; Al 1.39 -1.16 7.36; Al -1.80 -1.15 7.28; N 4.53 4.36 4.30; Si 6.26 3.89 -2.01; Ti -2.14 -3.67 -6.46; Ti -4.55 0.47 -6.45; Al -6.55 -3.92 2.28; Al 2.96 1.61 7.34; Al -3.39 1.60 7.23; Si -4.49 -2.26 -6.43; N 4.52 2.52 6.71; Al 1.35 4.37 7.26; Al -1.81 4.36 7.23; Si 1.43 -0.19 -8.52; Si -1.02 1.14 -8.55; Si 4.92 3.18 -6.45; Ti -0.96 -1.61 -8.54; N -4.95 -2.97 6.69; Al -4.96 -1.15 7.32; Ti 1.38 2.54 -8.55; Si 1.39 -3.04 -8.52; Si -3.31 -0.19 -8.59; N -1.80 -1.16 9.18; N -0.23 1.62 9.30; Si 3.74 1.16 -8.60; N 1.38 -1.17 9.31; Ti -3.36 2.52 -8.58; Al 4.52 4.37 7.20; Si -3.38 -2.98 -8.56; Si -0.91 -4.38 -8.60; N -3.39 1.59 9.09; Al -0.24 -0.25 9.85; N 2.96 1.62 9.29; Ti -6.90 -3.67 -6.40; N -1.81 4.36 9.09; N 1.36 4.38 9.16; Al -1.89 2.57 9.74; Al 1.37 2.58 9.83; Al -1.75 -3.00 9.70; Al 1.40 -3.10 9.72; Al -3.36 -0.20 9.75; Al 2.99 -0.23 9.88; Ti -5.73 -1.59 -8.56; N -4.96 -1.16 9.22; Si -0.97 -0.21 -10.66; Ti 1.41 -1.61 -10.57; Si 1.37 1.13 -10.66; N 4.51 4.37 9.07; Ti -1.00 2.53 -10.71; Al 4.63 2.59 9.72; Si -1.00 -3.00 -10.67; Si -5.68 -4.34 -8.55; Al -4.96 -3.02 9.74; Ti -3.36 -1.61 -10.72; Si -3.43 1.14 -10.77; Si 3.84 -0.20 -10.71; Si 1.46 -4.34 -10.72; Ti 3.77 2.53 -10.82; Si -3.29 -4.34 -10.70; Si -0.71 -0.65 12.32; Ti -0.82 1.99 12.29; Si -5.78 -2.99 -10.68; Si 1.57 0.61 12.46; Ti 1.51 -2.07 12.34; Si -3.32 0.54 12.21; Si 1.50 3.26 12.32; Si 3.80 -0.68 12.35; Ti -3.25 -2.10 12.35; Ti 3.84 2.00 12.34; Si -0.83 4.82 12.21; Si 3.68 4.80 12.22; Si 6.21 3.43 11.92"}, "run_times": ["relaxations with the learned potential PET-MAD, which propose the guest's sites, 2 runs (96 to 153 atoms): 46 to 180 s each on 16 vCPUs (AMD EPYC).", "r²SCAN relaxation, 10 runs (96 to 153 atoms): 71 to 525 s each on 8 vCPUs (AMD EPYC, Intel Xeon).", "r²SCAN single point, with a search for lower electronic states, in the DFT code, 2 runs (96 atoms): 318 to 409 s each on 8 vCPUs (AMD EPYC).", "PBEsol stresses of the perfect crystal, for its lattice, in the DFT code (6 atoms): 76 s on 16 vCPUs (AMD EPYC).", "PBEsol single point, with a search for lower electronic states, in the DFT code, 2 runs (96 atoms): 182 to 203 s each on 8 vCPUs (AMD EPYC).", "RPBE stresses of the perfect crystal, for its lattice, in the DFT code (6 atoms): 59 s on 16 vCPUs (AMD EPYC).", "RPBE single point, with a search for lower electronic states, in the DFT code, 2 runs (96 atoms): 148 to 193 s each on 8 vCPUs (AMD EPYC).", "r²SCAN single point, with a search for lower electronic states, in the DFT code (153 atoms): 48 s on one H100.", "r²SCAN single point, with a search for lower electronic states, in the DFT code, 6 runs (153 atoms): 432 to 1,152 s each on 16 vCPUs (AMD EPYC, Intel Xeon).", "PBEsol single point, with a search for lower electronic states, in the DFT code (153 atoms): 257 s on 16 vCPUs (Intel Xeon).", "PBEsol single point, with a search for lower electronic states, in the DFT code (153 atoms): 33 s on one H100.", "RPBE single point, with a search for lower electronic states, in the DFT code (153 atoms): 202 s on 16 vCPUs (AMD EPYC).", "RPBE single point, with a search for lower electronic states, in the DFT code (153 atoms): 29 s on one H100."]}